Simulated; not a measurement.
{"formula": "Ti5GaAl4", "space_group": "P4/mmm", "property": "relaxed structure and formation energy", "method": {"name": "r²SCAN", "program": "dft", "known_error": "On alloys and other crystals with few anions or none in our tests, it missed measured formation enthalpies by 0.05 eV per atom and volumes by 1.5% on average. Its competing phases and elements may have used one too. Put on one zero, their energies agreed within 0.13 meV per atom in nine of ten, but about one magnetic run in fifty ended in another state."}, "notes": ["A learned potential took the relaxation's first steps, and DFT finished it. No distortion of lower symmetry was looked for, except any that an order of spins or orbitals brings, so the crystal may be unstable against one.", "The hull is built from a list of measured and predicted phases of these elements, in the same method. Most of those were relaxed by a learned potential and then loosely by DFT, which in a few left the potential's cell as it was.", "In our tests the cohesive energies of 22 transition metals missed by 0.4 eV per atom on average, and a compound carries its elements' errors in proportion.", "The states at the Fermi level are averaged over about 0.1 eV.", "A label such as Ti1 counts that element's sites, in the structure's order.", "The formation energy is relative to ω-Ti (lower in r²SCAN than its usual form), α-Ga and fcc Al.", "Our list of phases has no other structure of this formula, so none was compared."], "values": {"formation_energy_eV_per_atom": -0.461, "energy_above_hull_meV_per_atom": 6, "cohesive_energy_eV_per_atom": 4.52, "band_gap_eV": 0.0, "states_at_fermi_level_per_eV_per_atom": 0.75, "unenhanced_sommerfeld_coefficient_mJ_per_K2_per_mol_of_atoms": 1.77, "density_g_per_cm3": 4.34, "volume_Å3_per_atom": 15.94, "magnetic_order": "none", "list_of_orders": [{"order": "spins opposed in all of the Ti1–Ti1 pairs at 2.81 Å and all of the Ti3–Ti3 pairs at 2.81 Å (0.2 μB on Ti)", "energy_meV_per_magnetic_atom": -0.5}, {"order": "no moments", "energy_meV_per_magnetic_atom": 0}], "dimensions_of_bonding": 3, "is_polar": false, "nearest_neighbours_Å": {"Ti–Ga": 2.79, "Al–Al": 2.81, "Ti–Ti": 2.81}, "neighbours": {"Ti1": "4 Ti at 2.81 Å and 8 Al at 2.84 Å [cuboctahedron]", "Ti2": "4 Ti at 2.81 Å and 8 Al at 2.84 Å [cuboctahedron]", "Ti3": "4 Ga at 2.79 Å, 4 Ti at 2.81 Å and 4 Al at 2.84 Å [cuboctahedron]", "Ga": "8 Ti at 2.79 Å and 4 Ga at 2.81 Å [cuboctahedron]", "Al1": "4 Al at 2.81 Å and 8 Ti at 2.84 Å [cuboctahedron]", "Al2": "4 Al at 2.81 Å and 8 Ti at 2.84 Å [cuboctahedron]"}, "shortest_distances_of_other_pairs_Å": {"Ga–Al": 4.0}, "lowest_mixture_of_other_formulas": [{"formula": "TiAl", "space_group": "P4/mmm", "share_of_atoms": 0.533, "formation_energy_eV_per_atom": -0.444, "structure_is_from": "the Materials Project"}, {"formula": "Ti5Ga3", "space_group": "I4/mcm", "share_of_atoms": 0.267, "formation_energy_eV_per_atom": -0.507, "structure_is_from": "the Materials Project"}, {"formula": "TiAl2", "space_group": "I4_1/amd", "share_of_atoms": 0.2, "formation_energy_eV_per_atom": -0.471, "structure_is_from": "the Materials Project"}], "energy_above_that_mixture_meV_per_atom": 6}, "structure": {"cell": {"a": 2.809, "c": 20.197}, "sites": [["Ti", "1a", 0, 0, 0], ["Ti", "2g", 0, 0, 0.2013], ["Ti", "2g", 0, 0, 0.4028], ["Ga", "1d", 0.5, 0.5, 0.5], ["Al", "2h", 0.5, 0.5, 0.1007], ["Al", "2h", 0.5, 0.5, 0.3021]], "relaxed_in": "r²SCAN", "before_relaxation": {"source": "a guess, made by putting other elements into another crystal's structure, and relaxing or resizing it with learned potentials", "space_group": "P4/mmm", "cell": {"a": 2.805, "c": 20.275}, "sites": [["Ti", "1a", 0, 0, 0], ["Ti", "2g", 0, 0, 0.2013], ["Ti", "2g", 0, 0, 0.4022], ["Ga", "1d", 0.5, 0.5, 0.5], ["Al", "2h", 0.5, 0.5, 0.1006], ["Al", "2h", 0.5, 0.5, 0.3018]]}}, "notes_on_the_results": {"notes": ["The relaxed crystal is itself among the listed phases, one built by analogy with a form of Ti₅InAl₄.", "This is the lowest state found from eight collinear starts. The list's distances and energies, per Ti, are from rougher runs with fewer k-points, on the structure relaxed from parallel spins. With the two compared states relaxed and with the full k-points, the lowest of them no longer lies lower."]}, "run_times": {"relaxation_and_ground_state": ["The learned potential PET-MAD, first guess at the structure, which DFT may not use (10 atoms): 9 s on 4 vCPUs (AMD EPYC).", "r²SCAN single point, 14 runs (10 atoms): from 8 s (338 k-points, light settings) to 31 s (288 k-points, spin-polarised, light settings) on 4 vCPUs (AMD EPYC), summing to 3.5 min.", "r²SCAN single point, 9 runs (20 atoms, spin-polarised): from 16 s (144 k-points, light settings) to 31 s (324 k-points) on 16 vCPUs (AMD EPYC), summing to 3.3 min.", "r²SCAN relaxation, 2 runs (10 atoms, 242 k-points, spin-polarised): 10 s (5 steps) and 20 s (4 steps) on 16 vCPUs (AMD EPYC).", "r²SCAN single point with band energies (10 atoms, 288 k-points, bands at 155 k-points): 9 s on 16 vCPUs (AMD EPYC).", "Together these used 78 vCPU-minutes."]}}